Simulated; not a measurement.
{"formula": "NpOs2Si2", "space_group": "I4/mmm", "property": "Mössbauer parameters", "of": {"nucleus": "237Np"}, "method": {"name": "r²SCAN", "program": "dft", "known_error": "In our tests its isomer shifts missed 6 measured ones by 6 mm/s on average, of a range of 92."}, "notes": ["The parameters are for atoms at rest. They are calculated with harder PAW data than usual. Velocities are for the γ ray of 59.54 keV. The coupling is eQVzz, for the ground level's tabulated quadrupole moment Q of +3886 mb (Stone, IAEA, INDC(NDS)-0833, 2021).", "The isomer shift is against NpAl₂, from the density at the nucleus by a straight line that is fitted to the measured shifts of 6 sites. So few sites, of which only one is in a metal, make the known error itself unsure. The one of Np(VI) was missed by 16 mm/s when it was left out of the fit. We haven't compared this nucleus's calculated couplings with measured ones.", "Spin–orbit coupling is left out, which can move the gradients at and beside Np and Os. In our tests it moved some heavy elements' by next to nothing, and Bi's in Bi₂Se₃ by over half.", "The gradients are those of the magnetic state, whose order, uneven filling of the orbitals or slight distortion can give a site a gradient or an asymmetry that the structure's symmetry forbids.", "The remaining notes are on the crystal's structure and ground state.", "A partly filled 5f shell has several states in r²SCAN, and a calculation can end in one that is up to 0.1 eV per atom above the lowest, with another gap and another ranking of the magnetic orders. In our tests, r²SCAN's volumes for metals with moments on uranium, plutonium or americium ran from 6% too small to 15% too large.", "The ground state's moments on neptunium are the spins alone, without the orbital moments that spin–orbit coupling brings. The real moments on neptunium, and their order, may be quite different, and in many such metals they vanish.", "DFT can miss strong correlation in the 5f bands of neptunium, so the real states at the Fermi level may be quite different.", "r²SCAN can give a metal moments that are too large, or that the real one lacks, and can choose the wrong order."], "values": {"sites": {"Np": {"isomer_shift_mm_per_s": 8, "quadrupole_coupling_mm_per_s": null}}}, "structure": {"cell": {"a": 4.183, "c": 9.662}, "sites": [["Np", "2a", 0, 0, 0], ["Os", "4d", 0, 0.5, 0.25], ["Si", "4e", 0, 0, 0.3699]], "relaxed_in": "r²SCAN", "starting_structure": "a calculated one from the Materials Project"}, "ground_state": {"method": "r²SCAN", "program": "dft", "energy_above_hull_meV_per_atom": 0, "magnetic_order": "ferromagnetic", "kind_of_order_is_decided_in_this_method": false}, "notes_on_the_results": {"notes": ["At Np the calculation gives a quadrupole coupling eQVzz of −81.70 mm/s, from Vzz = −41.8 along c (towards a neighbouring Si) and η = 0.20, with Vzz in 10²¹ V/m².", "No quadrupole coupling is given as a value, since the f shell may be partly filled, and this calculation can't be relied on for which of its orbitals are filled.", "No hyperfine field is given, since at Np it usually comes mostly from the 5f electrons' orbital moment, which needs spin–orbit coupling."]}, "run_times": {"this_property": ["r²SCAN single point with electric field gradients (10 atoms, 2,400 k-points, spin-polarised, 800 eV cutoff): 17 min on 32 vCPUs (Intel Xeon).", "r²SCAN single point with electric field gradients (10 atoms, 11×11×11 k-mesh, spin-polarised, 800 eV cutoff): 2.9 min on 16 vCPUs (AMD EPYC).", "Together these used 9.8 vCPU-hours."]}}